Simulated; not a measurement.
{"fragment": "SiI", "formula": "SiI", "face": "tetragonal MoSi₂(112)", "about": "Part of a network of reactions for the thermal atomic layer deposition of MoSi2 on itself. The slab was cut from the crystal at rev-vdW-DF2's lattice (a = 3.215, c = 7.867 Å), and is 8.3 Å thick, with its lowest 57% of atoms held and Si outermost. In rev-vdW-DF2 it had the lowest surface energy of 19 endings of 9 low-index faces that aren't polar, each in its smallest cell, at chemical potentials midway between those of the film's equilibria with its two neighbouring solids. In rev-vdW-DF2's tests of this slab with Cl, CO and an adatom, a finer k-mesh than the energies' moved an energy of adsorption by up to 0.02 eV (1.8%), a wider cell (where the site was the same) by 0.03 eV (2.3%), and more held layers by 0.09 eV (7.4%), where the percentages are of those energies' mean size. Its outer atoms shift off their symmetric places, in patterns that lie within 0.02 eV a cell of one another. The film is taken to be this form of the crystal, though it may grow in another, or be amorphous.", "method": "Plane-wave PAW DFT. rev-vdW-DF2 made the structures and vibrations, from starts that learned potentials proposed, and r²SCAN+rVV10, optB88-vdW and RPBE are single points on those structures. optB88-vdW is close kin to rev-vdW-DF2, so their agreement shows little, and RPBE has no dispersion, so it binds large fragments too weakly. A star marks what is adsorbed. Each fragment is alone in its cell on a clean face, where a film that grows is crowded and rough. Energies are electronic, with no zero-point energy unless they say so. The slab is Mo24Si60, with its lowest 48 atoms held, in a cell of 1.24 nm² by 25 Å, with a dipole correction. Its k-mesh is 2×2 shifted for structures and 3×3 for energies, which are extrapolated from a Gaussian smearing of 0.2 eV. Each energy had a search for lower electronic states. rev-vdW-DF2's also tested for a magnet, and the other methods have spin only where it found one. Free molecules and solids were relaxed in rev-vdW-DF2 too, in cells and meshes of their own, and each method has one cutoff for them and the slab. Atoms count as bonded within 1.22 times the sum of their covalent radii plus 0.1 Å, and hollows of different stacking aren't told apart. Wavenumbers are with the slab held still, so by the reduced mass the stretch of a bond to one of its atoms is too low, by up to about half where that atom is much the lighter.", "search": "The learned potential PET-MAD relaxed 40 starts, which were made by docking it at random sites. It then tried 16 changes to the lowest. Another learned potential relaxed 48 more starts. DFT relaxed 5 of the proposed structures.", "known_errors": ["Against 9 binding energies of H, O and small molecules on Ru, Rh and Ir, derived from measurements, the mean absolute error was 0.33 eV (29% of the mean size) in rev-vdW-DF2, 0.49 (43%) in r²SCAN+rVV10, 0.33 (29%) in optB88-vdW and 0.29 (25%) in RPBE. In rev-vdW-DF2, all of them were too strong. RPBE's error is mostly that of NH₃ and two alkanes, which it binds too weakly or not at all. In rev-vdW-DF2, 7 differences between them of over 0.2 eV (0.61 on average) were 25% off, and 100% had the right sign. So rev-vdW-DF2 missed our pass mark (0.2 eV and 25%, with differences under 50% off and 85% right in sign). Trends between faces are barely tested. No measured case had a halogen, a precursor or a large ligand, or was on Mo or a compound.", "A random 75 early fragments were searched again, about three times as hard and from another seed. In rev-vdW-DF2 that found a state over 0.1 eV lower (3% of a mean formation energy) in 6 of them, by at most 0.8 eV. The larger ones among them had had about 50 to 65 starts on PET-MAD, where later ones have 112."], "first_starts_that_became_something_else_on_PET-MAD": {"I* + Si*": 16}, "formation_energy_eV": {"reaction": "SiH4(g) + HI(g) → SiI* + 2.5 H2(g)", "rev-vdW-DF2": -1.22, "r²SCAN+rVV10": -1.24, "optB88-vdW": -1.1, "RPBE": -0.7, "range": "0.54 eV, 51% of their mean size (0.14 eV without RPBE)", "signs": "agree"}, "in_rev-vdW-DF2": {"bonded": "Si to 1 Mo and 4 Si", "bonds_to_the_slab_Å": {"Si1–Si(s)": [2.4, 2.48, 2.56, 2.57], "Si1–Mo(s)": [2.66]}, "own_bonds_Å": {"Si1–I2": 2.5}, "bader_charge_e": -0.15, "bader_charges_e": {"Si1": 0.26, "I2": -0.41}, "work_function_eV": {"clean": 4.58, "with_it": 4.72}, "d_band_centre_of_the_bonded_atoms_when_clean_eV": -0.28, "largest_move_of_a_slab_atom_Å": 0.63, "wavenumbers_cm-1": "24 31 93 172 236 390", "poses_and_their_eV_above_it_on_the_structures_mesh": [["Si to 1 Mo and 4 Si", 0.0], ["Si to 1 Mo and 2 Si", 0.02]], "structure_Å": "Si1 0.00 0.00 0.55; I2 0.62 -0.28 2.96; Si(s) 0.47 -0.43 -1.84; Mo(s) -0.33 2.01 -1.16; Si(s) -1.20 -2.02 -0.45; Si(s) 2.08 1.17 -0.41; Si(s) -2.24 0.72 0.09"}, "doubts": ["Some of these results are doubtful; see the notes after them."], "notes_on_the_results": {"doubts": ["It moves distant atoms of the slab by up to 0.43 Å, so its energy may include a change of the face itself.", "In DFT 1 of its 5 starts didn't stay whole, and the lowest of those became I* + Si*, so this minimum may be a high and short-lived one, whose energy is no guide to how strongly the face binds it."]}, "run_times": ["a search for a fragment's poses with the learned potential PET-MAD (86 atoms): 214 s on 16 vCPUs (AMD EPYC).", "relaxations with a learned potential, and not DFT (86 atoms): 8 s on one shared H100.", "rev-vdW-DF2 relaxation of a slab, 6 runs (84 to 86 atoms): 23 to 132 s each on 16 vCPUs (AMD EPYC).", "rev-vdW-DF2 single point on a slab, with a search for lower electronic states, 4 runs (84 to 86 atoms): 16 to 371 s each on 16 vCPUs (AMD EPYC).", "r²SCAN+rVV10 single point on a slab, with a search for lower electronic states, 2 runs (84 to 86 atoms): 92 to 113 s each on 16 vCPUs (AMD EPYC).", "optB88-vdW single point on a slab, with a search for lower electronic states, 2 runs (84 to 86 atoms): 29 to 45 s each on 16 vCPUs (AMD EPYC).", "RPBE single point on a slab, with a search for lower electronic states, 2 runs (84 to 86 atoms): 38 to 41 s each on 16 vCPUs (AMD EPYC).", "rev-vdW-DF2 force constants of an adsorbate by finite differences in the DFT code (86 atoms): 177 s on 16 vCPUs (AMD EPYC)."]}